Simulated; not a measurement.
{"step": "SiHCl3* → SiHCl2* + Cl*", "covered_by": "Nb*, 26 in the cell, or 16.9 a nm²", "face": "NbSi₂(10-12)", "about": "Part of a network of reactions for the thermal atomic layer deposition of NbSi2 on itself. The slab was cut from the crystal at rev-vdW-DF2's lattice (a = 4.810, c = 6.607 Å), and is 7.6 Å thick, with its lowest 52% of atoms held and Si outermost. In rev-vdW-DF2 it had the lowest surface energy, by only 1 to 3%, of 24 endings of 6 low-index faces that aren't polar, each in its smallest cell, at chemical potentials midway between those of the film's equilibria with its two neighbouring solids. In rev-vdW-DF2's tests of this slab with Cl, CO and an adatom, a finer k-mesh than the energies' moved an energy of adsorption by up to 0.006 eV (0.5%), a wider cell (where the site was the same) by 0.01 eV (1.0%), and more held layers by 0.03 eV (2.5%), where the percentages are of those energies' mean size.", "method": "Plane-wave PAW DFT in our DFT code. rev-vdW-DF2 made the structures and vibrations, from starts that learned potentials proposed, and r²SCAN+rVV10, optB88-vdW and RPBE are single points on those structures. optB88-vdW is close kin to rev-vdW-DF2, so their agreement shows little. RPBE has no dispersion, so it binds large fragments too weakly, to the slab and to each other. A star marks what is adsorbed. Energies are electronic, with no zero-point energy unless they say so. PET-MAD ran with D3 dispersion. The slab is Nb27Si60, with its lowest 45 atoms held, in a cell of 1.53 nm² by 30 Å, with a dipole correction. Its k-mesh is 2×2 shifted for structures and 3×3 shifted for energies, which are extrapolated from a Gaussian smearing of 0.2 eV. Each energy had a search for lower electronic states. rev-vdW-DF2's also tested for a magnet, and the other methods have spin only where it found one. In a bond or a structure the slab's atoms are marked (s) and the layer's (l), and z is from the slab's highest atom under the layer alone. Atoms count as bonded within 1.22 times the sum of their covalent radii plus 0.1 Å, and hollows of different stacking aren't told apart. Wavenumbers are with the slab held still, so by the reduced mass the stretch of a bond to one of its atoms is too low, by up to about half where that atom is much the lighter. The layer is held still too, so the stretch of a heavy atom's bond to one of its light atoms can be several times too low. The layer serves as the surface. Its atoms stay near their places in the lowest arrangement found in which all touch the slab, and none of the slab's moves by over about 1.8 Å. Each energy is taken against that layer alone. Whatever the equation names is added to the whole layer. Whether such a layer would form, or last at a process's temperature, isn't tested here. Each reactant and product is at its lowest found, in a cell of its own with the whole layer. But SiHCl3* was sought by landing the free molecule, so a lower form may lie behind a barrier. A path may pass through such a form, and the values still count from the given one.", "the_layer_alone_in_rev-vdW-DF2": {"copies_by_their_bonds": {"Nb to 1 Si": 9, "Nb to 1 Nb and 2 Si": 4, "Nb to 2 Nb and 5 Si": 3, "Nb to 1 Nb and 3 Si": 3, "Nb to 3 Nb and 4 Si": 3, "Nb to 2 Nb and 3 Si": 2, "Nb to 1 Nb and 1 Si": 1, "Nb to 2 Nb and 4 Si": 1}, "contacts_of_bonding_length_between_copies": {"Nb–Nb": 82}, "it_rebuilds_the_face": "It moves atoms of the slab by up to about 1.8 Å."}, "search": "The learned potential PET-MAD began 18 scans and 40 guesses with the bonds half made, and refined the lowest. DFT tried 3 of its lowest paths, and a lower one may exist. Moves between sites are taken to be faster than the step.", "known_errors": ["Against 15 barriers of small molecules on Ru, Rh, Ir and NiAl, derived from measurements (three are those of functionals that match molecular beams, one of them RPBE), the mean absolute error was 0.41 eV (46% of the mean size) in rev-vdW-DF2, 0.50 (55%) in r²SCAN+rVV10, 0.35 (39%) in optB88-vdW and 0.16 (18%) in RPBE. On average rev-vdW-DF2 put the 7 from the gas 0.56 eV (77%) too low, the 5 splittings on the surface 0.29 eV (31%) too low and the 3 recombinations 0.28 eV (22%) too high. In rev-vdW-DF2, 29 differences between them of over 0.2 eV (0.87 on average) were 58% off, and 86% had the right sign. So rev-vdW-DF2 missed our pass mark (0.2 eV and 25%, with differences under 50% off and 85% right in sign). RPBE met it. Trends between faces are barely tested. No measured case had a halogen, a precursor or a large ligand, or was on Mo or a silicide.", "That check is of clean faces. Among spectators only two values were checked, water's binding among O on Ru and CO's barrier to burning among O on Rh (with 0.44 of a layer, against the measured 0.5), and the mean absolute error was 0.18 eV (20% of the mean size) in rev-vdW-DF2, 0.33 (37%) in r²SCAN+rVV10, 0.18 (21%) in optB88-vdW and 0.27 (30%) in RPBE. These are too few for a pass.", "A lower arrangement may exist. A fragment that is no step's reactant has seldom had such a start.", "Of 161 random states and tops on covered faces, a search twice as long from another seed found one lower by over 0.1 eV for 29 (18%), by 1.12 eV at most, and only a higher one for 25. It found one for 1 of the 2 that had none.", "In 14 random cases with no spin in the narrower cells, VASP's r²SCAN+rVV10 gave the saddles' heights over their two ends within 0.008 eV of this program's on average (1.0% of their mean size), and 0.04 eV at worst."], "outcome": "On the lowest proposed path DFT couldn't converge this step's saddle, so the barrier is only an estimate, which may be too high or too low. The top is no stationary point: DFT relaxed it with its reacting coordinates held where PET-MAD's path was highest, and with springs on any other bond within the adsorbate that was about to part. Its distances from the slab were held too, as a first relaxation slid away from that point or was otherwise unsound. ", "in_rev-vdW-DF2": {"apart": {"SiHCl3*": "Cl to 1 Nb (×2)", "Cl*": "Cl to 2 Nb"}, "at_the_top": {"bonds_to_the_slab_Å": {"Cl1–Nb(l)": [2.68], "Cl4–Nb(l)": [2.75]}, "own_bonds_Å": {"Cl1–Si2": 2.09, "Si2–H3": 1.48, "Si2–Cl4": 2.08, "Si2–Cl5": 2.03}, "bader_charge_e": -0.17, "bader_charges_e": {"Cl1": -0.77, "Si2": 2.74, "H3": -0.6, "Cl4": -0.78, "Cl5": -0.76}, "work_function_eV": {"the_layer_alone": 4.13, "with_it": 3.5}, "wavenumbers_cm-1": "19i 25 37 48 101 126 147 158 215 402 489 556 697 736 2219", "structure_Å": "Cl1 0.00 0.00 4.74; Si2 -2.01 0.45 5.09; H3 -2.22 0.38 6.55; Cl4 -3.16 -1.03 4.20; Cl5 -2.47 2.30 4.38; Nb(l) 0.34 -0.99 2.27; Nb(l) -2.15 -1.29 1.65"}}, "notes": ["SiHCl2* has no energy on this layer, as no state was found in which both stay whole.", "SiHCl3* is taken as it lands from the gas, with no full bond from its Si to the slab. A form with one may be much lower, and may be the one in which it lands on another face.", "The clean face's top is no saddle."], "doubts": ["Some of these results are doubtful; see the notes after them."], "notes_on_the_results": {"doubts": ["SiHCl3* moves distant atoms of the slab or the layer by up to 1.43 Å, so its energy may include a change of the face itself.", "In rev-vdW-DF2 2 of 5 starts of SiHCl3* didn't stay as they were. The lowest of those became 3 Cl* + H* + Si*, 7.47 eV below the given state, which may be short-lived.", "On PET-MAD 73 of 112 starts of SiHCl3* broke up, so it may split as it lands. Its state is only the lowest that stayed whole.", "Cl* moves distant atoms of the slab or the layer by up to 1.36 Å, so its energy may include a change of the face itself.", "In rev-vdW-DF2 3 of 5 starts of Cl* didn't stay as they were. The lowest of those moved an atom of the surface by 1.6 Å, 0.02 eV below the given state, which may be short-lived.", "The top moves distant atoms of the slab or the layer by up to 1.6 Å, so its energy may include a change of the face itself.", "The top is taken against the reactant's rearranged layer too.", "The layer itself may not last. In rev-vdW-DF2 a structure of it in which one of the slab's atoms left its site lay 1.15 eV lower, and was set aside."]}, "run_times": ["a search for a fragment's layers with the learned potential PET-MAD (117 atoms): 2,998 s on 16 vCPUs (AMD EPYC).", "anneals by molecular dynamics, and relaxations with a learned potential, and not DFT (113 atoms): 100 s on one shared H100.", "relaxations with a learned potential, and not DFT (113 atoms): 2 s on one shared H100.", "rev-vdW-DF2 relaxation of a slab in our DFT code, 5 runs (113 atoms): 176 to 386 s each on 16 vCPUs (AMD EPYC, Intel Xeon).", "rev-vdW-DF2 single point on a slab in our DFT code, with a search for lower electronic states, 6 runs (113 to 118 atoms): 52 to 1,480 s each on 16 vCPUs (AMD EPYC, Intel Xeon).", "a search for a fragment's poses with the learned potential PET-MAD (118 atoms): 1,335 s on 16 vCPUs (AMD EPYC).", "a search for a step's saddles with the learned potential PET-MAD (118 atoms): 3,046 s on 16 vCPUs (Intel Xeon).", "rev-vdW-DF2 search for a saddle and its ends in our DFT code, with the learned potential PET-MAD choosing the steps (118 atoms): 2,441 s on 16 vCPUs (AMD EPYC).", "r²SCAN+rVV10 single point on a slab in our DFT code, with a search for lower electronic states, 3 runs (113 to 118 atoms): 252 to 612 s each on 16 vCPUs (AMD EPYC, Intel Xeon).", "optB88-vdW single point on a slab in our DFT code, with a search for lower electronic states, 3 runs (113 to 118 atoms): 104 to 364 s each on 16 vCPUs (AMD EPYC, Intel Xeon).", "RPBE single point on a slab in our DFT code, with a search for lower electronic states, 3 runs (113 to 118 atoms): 73 to 124 s each on 16 vCPUs (AMD EPYC, Intel Xeon).", "rev-vdW-DF2 relaxation of a held top in our DFT code, with the learned potential PET-MAD choosing the steps (118 atoms): 115 s on 16 vCPUs (AMD EPYC).", "rev-vdW-DF2 force constants of an adsorbate by finite differences in our DFT code (118 atoms): 1,073 s on 16 vCPUs (Intel Xeon)."]}